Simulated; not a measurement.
{"reaction": "[CaI2]2 → 2 CaI2", "what": "Splitting the dimer of calcium diiodide, in the gas", "about": "Each species is calculated as one uncharged molecule in vacuum, in its lowest form found, whatever its form in a real solid, liquid or vapour. Molecules are chosen to fill series, and some have never been made.", "series": ["Splitting the dimer of MI2, in the gas", "Splitting the dimer of CaZ2, in the gas"], "method": {"program": "The DFT code, in Gaussian basis sets, with all electrons and scalar relativity (X2C).", "structures": "Shapes, conformers and spins were searched with the learned potential OrbMol-v2. The lowest few of each spin were then relaxed in PBE0-D3(BJ), which also gave the harmonic vibrations. That used x2c-TZVPPall on C and H, and the energies' basis on other atoms.", "energies": "Single points on those structures, each with a search for lower electronic states, in x2c-TZVPPall (quadruple zeta from K on) with added diffuse functions, and with no counterpoise correction. Open shells are unrestricted, and so is a singlet where that lowers it. Each species has the spin that is lowest in ωB97M-V, which is the main method. ωB97M(2) is a double hybrid.", "CCSD(T)": "On restricted Hartree–Fock orbitals, in x2c-TZVPPall, plus MP2's change on going to x2c-QZVPPall with added diffuse functions. Hf to Hg instead have cc-pwCVTZ-PP and cc-pwCVQZ-PP, with core potentials. The valence is correlated, with any shells just under it, and the rest is frozen. It isn't extrapolated to a complete basis.", "thermal_terms": "An ideal gas at 1 bar, of rigid rotors with PBE0-D3(BJ)'s unscaled harmonic vibrations. The entropy of modes under about 100 cm⁻¹ is damped by Grimme's formula. Only one conformer counts, so entropies and free energies of floppy molecules are rough. All the methods share these terms, and the spin–orbit shift.", "charges_and_bond_orders": "Intrinsic charges and spin populations come from the DFT code's own form of intrinsic atomic orbitals, and bond orders are Wiberg–Mayer indices in similar orbitals.", "spin_orbit_coupling": "Its shift is that of self-consistent two-component PBE0, in a triple-zeta basis with spin–orbit core potentials on heavy atoms. A light degenerate radical has its first-order lowering instead, and a free F, Cl or Br atom has its hydride's shift plus that lowering (an atom's from the DFT code's built-in PBE atom)."}, "check_against_measurements": "This reaction counts as unchecked, as the check had too few cases like it. On 20 measured enthalpies of splitting dimers (halides of Li, Na, K, Al, Ga, In, Sn and Fe, and Al2Me6), ωB97M-V is off by a mean of 5 kJ/mol (3.1%), and passes the marks that were set beforehand.", "check_of_the_search": "Of 139 random reactions that were searched again, with 2.5 times the effort and other random starts, 0 of 263 species and 2 of 32 saddles came out over 4 kJ/mol lower. The largest fall in a barrier was 41 kJ/mol (13%). The reaction enthalpies moved by a mean of 0.1 kJ/mol (0.04%). That leaves out 1 whose repeat hadn't ended.", "products_less_reactants": {"enthalpy_at_298_K_kJ_per_mol": {"ωB97M-V": 193.3, "PBE0-D3(BJ)": 197.5, "r²SCAN-D4": 192.1, "ωB97M(2)": 194.8, "CCSD(T)": 197.1}, "agreement": "The 5 values agree on its sign. They span 5 kJ/mol, or 3% of ωB97M-V's.", "its_parts_kJ_per_mol": {"ωB97M-V electronic energy": 195.9, "spin–orbit shift": -0.1, "PBE0-D3(BJ) zero-point energy": -2.8, "heating to 298 K": 0.2}, "PBE0-D3(BJ)_entropy_at_298_K_J_per_mol_K": 159, "ωB97M-V_Gibbs_energy_at_1_bar_kJ_per_mol": {"298 K": 146, "500 K": 113, "700 K": 80}, "D3(BJ)_dispersion's_part_of_PBE0's_value_kJ_per_mol": 24.3}, "ceilings_on_the_rate": {"method": "A rough ceiling, as no path was searched: the equilibrium constant, times the rate at which the two products would rejoin if every collision of hard spheres 5 Å across did so, and at most kT/h. A barrier to rejoining, a change of spin or the need to line up makes the real rate lower, perhaps by powers of ten. It's the forward rate alone, in the high-pressure limit, so a small molecule at a reactor's pressure can be far slower, and a surface far faster. The rates aren't checked against measurements, and an error of 10 kJ/mol changes one 8-fold at 300 °C. The methods share their entropies, whose error can be tenfold too, and isn't in the spread.", "200 °C": {"log10_of_the_rate_per_s": {"ωB97M-V": -3.7, "PBE0-D3(BJ)": -4.2, "r²SCAN-D4": -3.6, "ωB97M(2)": -3.9, "CCSD(T)": -4.2}, "spread_across_methods_in_powers_of_ten": 0.6, "in_ωB97M-V": {"set_by": "the products' parting", "ΔH_kJ_per_mol": 192, "log10_of_the_prefactor_of_exp(−ΔH/RT)_per_s": 17.4}}, "300 °C": {"log10_of_the_rate_per_s": {"ωB97M-V": 0.0, "PBE0-D3(BJ)": -0.4, "r²SCAN-D4": 0.1, "ωB97M(2)": -0.2, "CCSD(T)": -0.4}, "spread_across_methods_in_powers_of_ten": 0.5, "in_ωB97M-V": {"set_by": "the products' parting", "ΔH_kJ_per_mol": 191, "log10_of_the_prefactor_of_exp(−ΔH/RT)_per_s": 17.4}}, "400 °C": {"log10_of_the_rate_per_s": {"ωB97M-V": 2.6, "PBE0-D3(BJ)": 2.2, "r²SCAN-D4": 2.6, "ωB97M(2)": 2.4, "CCSD(T)": 2.3}, "spread_across_methods_in_powers_of_ten": 0.4, "in_ωB97M-V": {"set_by": "the products' parting", "ΔH_kJ_per_mol": 190, "log10_of_the_prefactor_of_exp(−ΔH/RT)_per_s": 17.3}}}, "species": [{"species": "[CaI2]2", "name": "calcium diiodide dimer", "formula": "Ca2I4", "spin": "singlet", "starts_relaxed": {"by the learned potential": 56, "by DFT, until clearly higher": 4}, "in_PBE0-D3(BJ)": {"bonds_to_the_centre": [{"ligand": "I", "count": 3, "binds": "bridging", "distances_Å": {"Ca–I": [2.919, 3.153]}, "sum_of_those_bonds'_orders": 0.55, "ligand's_intrinsic_charge_e": -0.8}, {"ligand": "I", "count": 1, "distances_Å": {"Ca–I": 2.825}, "bond_order": 0.45, "relaxed_force_constant_N_per_m": 101, "ligand's_intrinsic_charge_e": -0.86}], "angles_degrees": {"I–Ca–I": [86, 128]}, "distance_between_the_centres_Å": 3.504, "bond_order_between_the_centres": 0.0, "centre's_charge_e": {"intrinsic": 1.61, "Bader": 1.53}, "dipole_moment_D": 10.94, "highest_filled_level_eV": -6.65, "orbital_gap_eV": 4.28, "zero_point_energy_kJ_per_mol": 8.7, "entropy_at_298_K_J_per_mol_K": 479, "strongest_harmonic_infrared_bands_[cm⁻¹,km/mol]": [[118, 16], [209, 203], [278, 76]], "atoms_Å": "Ca 0.000 0.000 0.000; I -2.400 -0.584 -1.960; I 1.708 -1.797 -1.945; Ca 0.009 -0.009 -3.504; I -0.010 0.008 2.825; I 0.705 2.366 -1.960"}}, {"species": "CaI2", "name": "calcium diiodide", "formula": "CaI2", "spin": "singlet", "starts_relaxed": {"by the learned potential": 8, "by DFT, until clearly higher": 3}, "in_PBE0-D3(BJ)": {"bonds_to_the_centre": [{"ligand": "I", "count": 2, "distances_Å": {"Ca–I": 2.82}, "bond_order": 0.45, "relaxed_force_constant_N_per_m": 108, "ligand's_intrinsic_charge_e": -0.86}], "angles_degrees": {"I–Ca–I": [180]}, "centre's_charge_e": {"intrinsic": 1.72, "Bader": 1.57}, "dipole_moment_D": 0.01, "highest_filled_level_eV": -7.37, "orbital_gap_eV": 5.08, "zero_point_energy_kJ_per_mol": 2.9, "entropy_at_298_K_J_per_mol_K": 319, "strongest_harmonic_infrared_bands_[cm⁻¹,km/mol]": [[313, 157]], "atoms_Å": "Ca 0.000 0.000 0.000; I -1.390 1.557 1.896; I 1.388 -1.560 -1.895"}}], "notes_on_the_results": {"remarks": ["The dimer is bridged by 3 I."]}, "run_times": ["search over shapes, conformers and spins, with the learned potential OrbMol-v2, 2 runs (3 to 6 atoms): 12 to 26 s each on 4 vCPUs (AMD EPYC, Intel Xeon).", "PBE0-D3(BJ) relaxations and vibrations, in the DFT code (6 atoms): 1,088 s on 8 vCPUs (AMD EPYC).", "single points in four functionals, with PBE0's charges and bond orders, in the DFT code (6 atoms): 167 s on 8 vCPUs (AMD EPYC).", "PBE0-D3(BJ) relaxations and vibrations, in the DFT code (3 atoms): 145 s on 4 vCPUs (AMD EPYC).", "single points in four functionals, with PBE0's charges and bond orders, in the DFT code (3 atoms): 58 s on 4 vCPUs (AMD EPYC).", "PBE0 single points without and with spin–orbit coupling, in the DFT code (6 atoms): 18 s on 8 vCPUs (AMD EPYC).", "CCSD(T) in a triple-zeta basis, and MP2 in a quadruple-zeta one, in the DFT code (6 atoms): 179 s on 16 vCPUs (AMD EPYC).", "PBE0 single points without and with spin–orbit coupling, in the DFT code (3 atoms): 8 s on 4 vCPUs (AMD EPYC).", "CCSD(T) in a triple-zeta basis, and MP2 in a quadruple-zeta one, in the DFT code (3 atoms): 9 s on 8 vCPUs (AMD EPYC)."]}